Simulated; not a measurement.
{"material": "amorphous Si₅₉Al₂₅Ti₁₆ oxide", "family": "silicate glasses and oxynitrides", "design": {"base": "Si", "second": "Al", "second_percent": 25, "third": "Ti", "third_percent": 16, "fourth": null, "fourth_percent": 0, "nitrogen": 0}, "nominal_atomic_percent": {"Al": 8.7, "O": 65.22, "Si": 20.52, "Ti": 5.57}, "method": "One cell of this glass, which learned potentials quenched from the melt and DFT then relaxed. One cell's values scatter about the glass's. Springs kept the hot anions from pairing. So fast a quench leaves more disorder than a real glass has, and the composition may really crystallise or unmix. VASP then calculated the cells in r²SCAN+rVV10 at one k-point, without spin. A cell counts as relaxed if no force is over 0.15 eV/Å. A learned potential proposes how the ions follow a strain or a field, and directions in which it slides are pinned. That can leave one cell's modulus a fifth too high. The moduli are Voigt's averages, an upper bound. Neighbours are counted within 1.32 times the cation's usual distance to its three nearest anions, and their means are over the cations. The mean bond length averages each kind of bond's median. The formation energy is from the elements' crystals and molecules, whose runs had their own cutoff and k-meshes, with no correction. The electrons' responses are plain r²SCAN's. The spectrum is of independent electrons on a finer mesh, with the empty bands raised by HSE06's shift. Tauc's line is fitted where α is 30,000 to 200,000 per cm, and no gap is given where it ends well below the cells' lowest transitions. The index is at 633 nm, from ε∞ in a finite field, with that spectrum's dispersion.", "check_against_measurements": {"summary": "Against measurements on dense films and bulk glasses of oxides and oxynitrides, this method's mean error, and its root-mean-square error in a change, were: density 1% low and 5% (45 cases); Young's modulus 18% low and 21% (29 cases); index 1% high and 3% (34 cases); dielectric constant κ 3% low and 37% (76 cases); Tauc gap 13% low and 23% (31 cases, and 1 with no value). Over amorphous materials of all sorts, they were 1% high and 2% for 50 bond lengths, and 1% high and 13% for 53 coordination numbers. No formation energy or thermal conductivity was compared.", "properties": {"density": {"bar": "met", "least_change_taken_as_resolved": "12%"}, "Young's modulus": {"bar": "missed, with an error in a change of 21% (23% among films), against a bar of 11% and 64% for predicting no change", "least_change_taken_as_resolved": "26%"}, "refractive index": {"bar": "missed, with an error in a change of 4.1% among films, against a bar of 3.5% and 19% for predicting no change", "least_change_taken_as_resolved": "7%"}, "dielectric constant κ": {"bar": "missed, with an error in a change of 37% (45% among films), against a bar of 15% and 90% for predicting no change", "least_change_taken_as_resolved": "45%"}, "Tauc gap": {"bar": "missed, with an error in a change of 23%, against a bar of 9% and 39% for predicting no change", "least_change_taken_as_resolved": "26%"}, "mean bond length": {"bar": "missed, with an error in a change of 2.7% among films, against a bar of 2% and 22% for predicting no change", "least_change_taken_as_resolved": "4%"}, "mean coordination number": {"bar": "missed, with an error in a change of 13% (15% among films), against a bar of 10% and 69% for predicting no change", "least_change_taken_as_resolved": "17%"}}}, "atoms_in_the_cell": {"Al": 8, "O": 64, "Si": 20, "Ti": 6}, "density_g_per_cm3": 2.8, "youngs_modulus_gpa": 96.871, "mean_coordination": 4.294, "mean_bond_length_angstrom": 1.716, "formation_energy_ev_per_atom": -3.063, "static_dielectric_constant": 6.779, "refractive_index": 1.681, "tauc_gap_ev": 4.891, "bulk_modulus_gpa": 62.26, "shear_modulus_gpa": 39.039, "electronic_dielectric_constant": 2.762, "hse06_gap_between_levels_at_gamma_ev": 4.544, "failures": [], "structure_from_the_learned_potential": {"cubic_cell_side_angstrom": 10.747, "positions_angstrom": {"Al": [[5.719, 7.679, 9.489], [8.593, 1.224, 1.155], [8.139, 6.409, 2.325], [6.935, 7.946, 4.302], [10.499, 9.866, 1.516], [4.757, 10.21, 4.784], [1.973, 6.161, 4.33], [4.487, 7.619, 3.03]], "O": [[9.464, 5.288, 2.447], [4.087, 0.441, 3.436], [8.824, 2.871, 0.707], [6.222, 4.416, 4.369], [0.524, 0.595, 5.668], [2.887, 2.024, 10.522], [8.399, 7.294, 0.809], [7.054, 4.844, 6.806], [5.152, 6.495, 6.971], [0.971, 4.599, 6.856], [5.159, 8.515, 4.455], [1.351, 4.004, 9.454], [8.703, 7.264, 3.923], [4.822, 8.739, 8.473], [3.729, 10.256, 10.5], [10.279, 2.941, 3.317], [1.168, 4.962, 3.461], [7.108, 4.88, 1.549], [5.224, 2.82, 6.264], [9.712, 9.118, 6.05], [7.399, 7.414, 5.99], [9.824, 4.911, 5.047], [5.112, 1.357, 9.177], [5.522, 0.508, 1.211], [6.37, 6.787, 3.044], [3.251, 4.541, 0.344], [7.527, 1.243, 2.584], [1.52, 1.257, 3.181], [10.359, 0.939, 1.576], [2.047, 8.572, 8.909], [9.531, 3.46, 7.38], [7.46, 9.386, 3.453], [0.296, 9.218, 3.021], [2.929, 5.715, 8.024], [2.3, 7.043, 0.361], [1.132, 3.119, 1.234], [9.62, 6.257, 7.094], [7.76, 2.662, 5.673], [6.221, 0.581, 4.539], [8.739, 10.055, 1.033], [4.982, 3.142, 2.429], [8.54, 8.864, 9.38], [7.061, 6.881, 8.638], [0.716, 7.422, 4.887], [4.143, 6.004, 2.179], [3.02, 3.084, 7.738], [6.266, 9.142, 10.63], [3.261, 5.679, 5.349], [7.341, 2.228, 8.179], [4.481, 8.754, 1.75], [2.637, 7.618, 3.441], [0.736, 9.234, 0.306], [6.531, 3.202, 10.434], [4.854, 6.59, 10.471], [2.768, 1.755, 5.387], [10.726, 7.051, 9.829], [3.043, 7.983, 6.541], [9.027, 0.42, 4.527], [8.512, 5.109, 10.05], [2.252, 9.87, 4.63], [4.292, 10.59, 6.415], [9.147, 0.8, 7.087], [7.568, 0.693, 10.253], [2.897, 0.505, 8.277]], "Si": [[1.28, 7.989, 10.206], [8.49, 2.274, 7.069], [7.63, 0.162, 3.818], [9.808, 10.725, 5.86], [3.573, 6.466, 6.72], [2.066, 4.337, 8.025], [6.593, 1.881, 9.53], [0.485, 2.124, 2.314], [10.133, 4.764, 6.653], [7.832, 9.759, 10.453], [10.364, 4.554, 3.513], [6.495, 3.685, 5.79], [2.131, 3.436, 0.014], [1.787, 0.71, 4.666], [6.736, 6.406, 7.102], [4.935, 9.841, 0.736], [7.829, 4.042, 0.283], [1.437, 8.63, 3.957], [3.589, 6.102, 0.567], [3.604, 0.894, 9.67]], "Ti": [[5.41, 1.398, 2.798], [3.319, 9.298, 7.793], [3.841, 1.732, 6.812], [9.524, 7.373, 5.539], [8.92, 6.94, 9.887], [5.639, 4.793, 2.704]]}}, "structure_relaxed_by_dft": {"cubic_cell_side_angstrom": 10.74, "positions_angstrom": {"Al": [[5.708, 7.679, 9.485], [8.582, 1.218, 1.15], [8.124, 6.401, 2.328], [6.945, 7.94, 4.309], [10.475, 9.854, 1.528], [4.763, 10.199, 4.798], [1.991, 6.151, 4.305], [4.509, 7.612, 3.036]], "O": [[9.447, 5.277, 2.436], [4.095, 0.441, 3.45], [8.8, 2.867, 0.707], [6.224, 4.431, 4.365], [0.536, 0.603, 5.671], [2.888, 2.027, 10.517], [8.376, 7.299, 0.812], [7.043, 4.844, 6.81], [5.147, 6.515, 6.954], [0.989, 4.572, 6.835], [5.169, 8.508, 4.466], [1.348, 4.005, 9.442], [8.705, 7.246, 3.921], [4.802, 8.738, 8.471], [3.719, 10.253, 10.503], [10.272, 2.935, 3.327], [1.171, 4.964, 3.434], [7.09, 4.878, 1.549], [5.236, 2.803, 6.243], [9.723, 9.112, 6.035], [7.411, 7.409, 5.994], [9.83, 4.917, 5.039], [5.1, 1.34, 9.157], [5.523, 0.516, 1.212], [6.363, 6.79, 3.046], [3.239, 4.539, 0.352], [7.522, 1.24, 2.586], [1.527, 1.254, 3.176], [10.339, 0.93, 1.588], [2.032, 8.569, 8.906], [9.526, 3.462, 7.376], [7.467, 9.377, 3.458], [0.298, 9.215, 3.03], [2.926, 5.722, 8.015], [2.294, 7.044, 0.366], [1.116, 3.108, 1.227], [9.636, 6.253, 7.085], [7.768, 2.665, 5.659], [6.224, 0.567, 4.551], [8.721, 10.047, 1.031], [4.974, 3.14, 2.42], [8.532, 8.857, 9.363], [7.049, 6.882, 8.637], [0.726, 7.402, 4.876], [4.139, 6.004, 2.182], [3.052, 3.088, 7.753], [6.252, 9.137, 10.618], [3.273, 5.672, 5.335], [7.331, 2.229, 8.168], [4.496, 8.754, 1.764], [2.653, 7.617, 3.44], [0.717, 9.219, 0.315], [6.506, 3.202, 10.419], [4.849, 6.581, 10.464], [2.771, 1.773, 5.387], [10.712, 7.037, 9.817], [3.025, 7.984, 6.521], [9.033, 0.43, 4.525], [8.481, 5.109, 10.034], [2.262, 9.868, 4.632], [4.293, 10.59, 6.424], [9.141, 0.795, 7.086], [7.548, 0.69, 10.244], [2.873, 0.506, 8.266]], "Si": [[1.266, 7.978, 10.203], [8.487, 2.272, 7.063], [7.632, 0.163, 3.824], [9.814, 10.722, 5.859], [3.568, 6.469, 6.706], [2.078, 4.331, 8.016], [6.577, 1.877, 9.515], [0.478, 2.115, 2.316], [10.143, 4.757, 6.644], [7.821, 9.749, 10.439], [10.358, 4.553, 3.501], [6.499, 3.687, 5.782], [2.12, 3.434, 0.014], [1.799, 0.717, 4.665], [6.73, 6.409, 7.1], [4.931, 9.84, 0.742], [7.807, 4.039, 0.28], [1.446, 8.625, 3.958], [3.582, 6.099, 0.572], [3.587, 0.892, 9.658]], "Ti": [[5.412, 1.397, 2.804], [3.299, 9.292, 7.784], [3.848, 1.73, 6.81], [9.538, 7.364, 5.534], [8.903, 6.934, 9.886], [5.62, 4.78, 2.702]]}}, "run_times": ["melt and quench on the learned potential PET-MAD-S 1.6 (with VASP's single points, to correct its pressure), 6 runs (98 to 103 atoms): 3,105 to 7,749 s each on 4 vCPUs (AMD EPYC, Intel Xeon).", "r²SCAN+rVV10 relaxation in VASP, 6 runs (98 to 103 atoms): 294 to 569 s each on 16 vCPUs (AMD EPYC, Intel Xeon).", "r²SCAN response to a field in VASP, 4 runs (98 to 103 atoms): 1,105 to 1,925 s each on 16 vCPUs (AMD EPYC, Intel Xeon).", "r²SCAN response to a field in VASP (again, by damped steps, as the Born charges had missed their sum rule), 2 runs (98 to 101 atoms): 1,566 to 2,150 s each on 16 vCPUs (AMD EPYC).", "r²SCAN+rVV10 force constants in VASP, 4 runs (98 to 103 atoms): 648 to 805 s each on 16 vCPUs (AMD EPYC).", "r²SCAN+rVV10 elastic constants in VASP, 6 runs (98 to 103 atoms): 665 to 1,311 s each on 16 vCPUs (AMD EPYC, Intel Xeon).", "HSE06 levels in VASP, 4 runs (98 to 103 atoms): 157 to 231 s each on 16 vCPUs (AMD EPYC).", "r²SCAN optical spectrum in VASP, 4 runs (98 to 103 atoms): 392 to 929 s each on 16 vCPUs (AMD EPYC, Intel Xeon)."]}